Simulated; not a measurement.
{"formula": "LaCu2ZnAl", "space_group": "I-4m2", "property": "orbital make-up of the electronic states", "method": {"name": "r²SCAN, with Löwdin's projections of the states", "program": "our DFT code", "known_error": "In our tests on 61 crystals, our DFT code and VASP agreed within 0.05 eV on a centre and 1 point on a share nine times in ten, but another choice of orbitals often changes a share by 10 to 60% of itself, and typically moves a centre by 0.1 eV, or by 0.3 for an early metal's d and 0.7 for a metal's p."}, "notes": ["Our DFT code projects the states on free atoms' orbitals, made orthogonal by Löwdin's method, and our own script averages over energy, so counts and shares are approximate.", "A shell's centre is the mean energy of the middle 80% of its filled states, over all its element's atoms, and its marks are the means around their 10% and 90% points. Its count includes its share of the bonds, so a formally empty shell has one too.", "In our tests against measurement (in arXiv:1505.05245 and arXiv:2007.11150), r²SCAN put the d states of Zn and Cd 1.6 to 3.2 eV too high.", "Energies are from the Fermi level, and states are counted down to −12 eV, or −17 for La 5d, Zn 3d and Al 3p. A shell may have gaps between its marks, so its centre is a mean and needn't be a level. Weight in a distant band can pull a mark far out, and the centre too.", "Densities of states are of both spins, and are converged to about 5%, except beside narrow peaks and in dips. Those at the Fermi level are averaged over about 0.1 eV, so beside a steep edge they take in its tail.", "The rest of the states lies in shells that aren't named, such as most elements' outer s, or in no orbital, as between the atoms. Most metals' empty p shells aren't projected on, so their neighbours' counts and shares take in part of that weight.", "The d shell of La is wide enough to take in part of the neighbours' states, so its weight in the filled states and at the Fermi level can be too high.", "The f shell of La is empty in the free atom, so its count is mixed in from other states, and its weight in the filled states and at the Fermi level depends much on the projection."], "values": {"filled_shells": {"La 5d": {"electrons_per_atom": 2.4, "centre_eV": -2.19, "lower_mark_eV": -5.7, "upper_mark_eV": -0.2}, "La 4f": {"electrons_per_atom": 0.2, "centre_eV": -1.58, "lower_mark_eV": -4.1, "upper_mark_eV": -0.1}, "Cu 3d": {"electrons_per_atom": 9.7, "centre_eV": -3.26, "lower_mark_eV": -3.9, "upper_mark_eV": -2.5}, "Zn 3d": {"electrons_per_atom": 9.9, "centre_eV": -7.29, "lower_mark_eV": -7.4, "upper_mark_eV": -7.1}, "Al 3p": {"electrons_per_atom": 2.7, "centre_eV": -2.59, "lower_mark_eV": -6.3, "upper_mark_eV": -0.3}}, "states_at_the_fermi_level_per_eV_per_atom": 0.82, "mean_states_per_eV_per_atom_in_ranges_from_the_fermi_level": {"−1.5 to 0 eV": 0.52, "−0.3 to 0 eV": 0.73, "0 to 0.3 eV": 0.68, "0 to 1.5 eV": 0.46}, "shares_at_the_fermi_level_percent": {"La 5d": 35, "Al 3p": 27, "Cu 3d": 7, "La 4f": 3, "the rest": 28}, "states_at_the_fermi_level_per_eV_per_atom_of_its_element": {"La 5d": 1.42, "La 4f": 0.13, "Cu 3d": 0.14, "Zn 3d": 0.015, "Al 3p": 1.11}}, "structure": {"cell": {"a": 4.161, "c": 10.624}, "sites": [["La", "2a", 0, 0, 0], ["Cu", "4e", 0, 0, 0.3819], ["Zn", "2c", 0, 0.5, 0.25], ["Al", "2d", 0, 0.5, 0.75]], "relaxed_in": "r²SCAN", "starting_structure": "a calculated one from the Alexandria database"}, "ground_state": {"method": "r²SCAN", "program": "our DFT code", "energy_above_hull_meV_per_atom": 59, "magnetic_order": "none"}, "notes_on_the_results": {"notes": ["Within 1.5 eV of the Fermi level the density of states, per eV and atom and averaged over about 0.1 eV, is highest (0.82) at the Fermi level. It stays above half of that from −1.28 to +0.83 eV. Within 1.5 eV of the Fermi level it is lowest (0.21) at +1.30 eV."]}, "run_times": {"this_property": ["Our DFT code, r²SCAN single point with density of states (5 atoms, 9×9×9 k-mesh, 17×17×17 k-mesh for the density of states): 57 s on 4 vCPUs (AMD EPYC)."]}}